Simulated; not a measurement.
{"formula": "Be3Mn4Si3O12S", "space_group": "P-43n", "property": "phonon spectrum", "method": {"name": "harmonic phonons by finite displacements in r²SCAN+U", "program": "The DFT code for the forces and phonopy 4.13 for the interpolation, with our own scripts for the force constants and sums", "known_error": "In our tests of r²SCAN on magnetic insulators, mostly with a U, the highest optical frequency at Γ, without any longitudinal shift, was typically 1% from the measured one and at worst 35% (17 crystals), and the entropy, which lacks the spins' part, up to 22% too low (4)."}, "notes": ["The force constants are from frozen waves at 6 distinct wavevectors, on a superlattice that is at least 16 Å across.", "Its magnetic state has less symmetry than its space group, as has any distortion that comes with it, which can split modes, and where it makes two kinds of one named point, the softer is listed.", "The LO–TO splitting is from Born charges and ε∞ found by perturbation theory with PBEsol+U, on the crystal as relaxed in PBEsol+U, with a U of 3.9 eV on Mn, so the longitudinal modes and the highest frequency are less sure than the rest.", "The sums over the modes are given whether or not the crystal survives to each temperature, and leave out anharmonicity, thermal expansion and the spins' part.", "An instability between the calculated wavevectors could be missed, as could a weak one to a uniform strain.", "The Debye temperature is that of a Debye spectrum with the same mean frequency, and can lie far from the usual one, which rests on the sound waves.", "The dispersion's lines are in the reciprocal axes of the conventional cell, and run from Γ up to the wave that doubles the primitive cell. A point with * is interpolated, which is least sure for the lowest branches, and can make a real mode imaginary. At ζ = 0 the longitudinal modes have their shift for that direction. The moments make some equivalent directions unlike. Each line is only one of those, and its indices don't say which. Only the lowest and the highest modes are listed, and … stands for the rest.", "The remaining notes are on the crystal's structure and ground state.", "In our tests on oxides, the gap in r²SCAN with a U missed measured ones by 0.5 eV on average, and was about as often too wide as too narrow.", "r²SCAN+U can choose the wrong magnetic order, or give one to a crystal that really has none."], "structure": {"cell": {"a": 8.296}, "sites": [["Be", "6c", 0.25, 0.5, 0], ["Mn", "8e", 0.171, 0.171, 0.171], ["Si", "6d", 0.25, 0, 0.5], ["O", "24i", 0.0828, 0.3589, 0.6414], ["S", "2a", 0, 0, 0]], "relaxed_in": "r²SCAN+U (U = 1.7 eV on Mn)", "starting_structure": "a calculated one from the Materials Project"}, "values": {"has_imaginary_modes": false, "highest_frequency_cm-1": 1023, "optical_frequencies_at_gamma_cm-1": [94, 94, 94, 117, 117, 117, 130, 130, 131, 131, 132, 132, 139, 139, 139, 155, 155, 156, 159, 160, 160, 160, 161, 178, 178, 195, 210, 210, 212, 216, 216, 216, 219, 238, 238, 238, 249, 249, 251, 271, 271, 273, 278, 278, 281, 281, 284, 286, 308, 308, 314, 332, 332, 332, 340, 340, 340, 361, 361, 361, 367, 367, 367, 387, 420, 420, 420, 444, 444, 452, 452, 452, 512, 512, 512, 516, 516, 516, 526, 526, 526, 535, 535, 561, 561, 561, 578, 604, 604, 607, 607, 607, 617, 682, 682, 716, 716, 716, 732, 732, 732, 752, 752, 752, 752, 769, 769, 769, 778, 778, 778, 897, 913, 913, 913, 920, 921, 921, 921, 924, 924, 924, 938, 938, 946, 946, 946, 958, 958, 958, 981, 981, 1017, 1017, 1017], "frequencies_at_zone_boundary_cm-1": {"X": [74, 74, 77, 78, 109, 109, 111, 113, 117, 118, 126, 127, 131, 132, 134, 134, 146, 147, 153, 153, 159, 159, 161, 162, 165, 165, 172, 172, 175, 176, 208, 209, 210, 211, 216, 216, 235, 235, 240, 241, 266, 266, 270, 270, 278, 281, 285, 285, 285, 287, 300, 300, 304, 304, 328, 328, 328, 328, 339, 339, 370, 370, 376, 376, 386, 386, 397, 398, 406, 406, 440, 440, 462, 462, 476, 476, 498, 498, 514, 514, 526, 526, 544, 544, 545, 545, 553, 553, 578, 578, 595, 595, 607, 607, 621, 622, 693, 693, 712, 712, 727, 727, 731, 731, 735, 735, 755, 755, 778, 778, 782, 782, 783, 783, 912, 912, 912, 912, 918, 918, 921, 921, 928, 928, 934, 934, 943, 943, 951, 951, 962, 963, 983, 983, 1013, 1013, 1020, 1020], "M": [78, 78, 78, 81, 97, 97, 99, 104, 121, 125, 125, 132, 132, 136, 136, 146, 146, 152, 152, 153, 153, 154, 174, 176, 180, 180, 180, 181, 184, 184, 184, 186, 198, 203, 203, 205, 222, 222, 235, 258, 258, 266, 275, 276, 282, 283, 286, 286, 291, 292, 292, 300, 301, 316, 319, 319, 326, 326, 343, 343, 368, 378, 381, 382, 382, 390, 394, 409, 412, 412, 429, 434, 439, 460, 472, 472, 493, 502, 502, 522, 522, 532, 532, 545, 545, 554, 578, 583, 583, 588, 589, 595, 595, 595, 604, 628, 679, 704, 714, 714, 722, 730, 730, 733, 739, 740, 741, 754, 756, 756, 785, 785, 800, 800, 904, 907, 915, 915, 916, 921, 922, 922, 925, 930, 940, 940, 943, 948, 948, 950, 962, 962, 974, 996, 996, 1010, 1023, 1023], "R": [92, 92, 93, 93, 103, 103, 103, 103, 104, 104, 117, 117, 117, 117, 117, 117, 170, 170, 170, 170, 170, 170, 176, 176, 176, 176, 177, 177, 180, 180, 181, 181, 196, 196, 228, 228, 235, 235, 235, 235, 235, 235, 278, 278, 278, 278, 284, 284, 300, 300, 300, 300, 300, 300, 313, 313, 313, 313, 366, 366, 376, 376, 376, 376, 376, 376, 424, 424, 424, 424, 424, 424, 468, 468, 468, 468, 468, 468, 482, 482, 540, 540, 540, 540, 579, 579, 579, 579, 579, 579, 597, 597, 597, 597, 597, 597, 710, 710, 710, 710, 710, 710, 744, 744, 744, 744, 744, 744, 757, 757, 758, 758, 813, 813, 912, 912, 912, 912, 912, 912, 935, 935, 935, 935, 935, 935, 937, 937, 937, 937, 984, 984, 999, 999, 999, 999, 999, 999]}, "dispersion_cm-1": {"(ζ, 0, 0)": {"ζ = 0": [0, 0, 0, 94, 94, 94, 117, 117, 117, 130, 130, 131, 131, 132, 134, 139, 139, 142, 155, 155, 159, 160, 160, 160, "…", 958, 958, 958, 981, 981, 1015, 1017, 1017, 1017], "ζ = 1/4*": [41, 41, 72, 93, 93, 98, 114, 114, 120, 122, 122, 129, 132, 133, 133, 137, 145, 145, 153, 153, 153, 162, "…", 982, 982, 1015, 1015, 1017, 1018], "ζ = 1/2": [74, 74, 77, 77, 110, 110, 111, 111, 117, 117, 126, 126, 132, 132, 134, 134, 146, 146, 154, 154, 159, 159, 161, 161, 166, 166, 172, 172, 175, 175, "…", 951, 951, 963, 963, 983, 983, 1013, 1013, 1020, 1020]}, "(ζ, ζ, 0)": {"ζ = 0": [0, 0, 0, 94, 94, 94, 117, 117, 117, 130, 130, 131, 131, 132, 133, 139, 139, 142, 155, 155, "…", 958, 958, 958, 981, 981, 1015, 1017, 1017, 1017], "ζ = 1/4*": [49, 56, 83, 95, 102, 107, 109, 111, 113, 116, 125, 125, 128, 135, 137, "…", 988, 1008, 1013, 1019, 1021], "ζ = 1/2": [79, 79, 79, 81, 97, 97, 100, 105, 121, 123, 123, 133, 133, 136, 137, 145, "…", 996, 996, 1010, 1023, 1023]}, "(ζ, ζ, ζ)": {"ζ = 0": [0, 0, 0, 94, 94, 94, 117, 117, 117, 130, 131, 131, 131, 132, 133, 139, 139, 142, 155, 156, "…", 958, 958, 958, 981, 981, 1015, 1017, 1017, 1017], "ζ = 1/4*": [62, 62, 87, 87, 106, 107, 111, 111, 112, 116, 122, 125, 129, 133, 134, "…", 965, 987, 987, 1010, 1010, 1012, 1020], "ζ = 1/2": [92, 92, 93, 93, 103, 103, 103, 103, 104, 104, 117, 117, 117, 117, 117, 117, 170, 170, 170, 170, 170, 170, 176, 176, 176, 176, 177, 177, 180, 180, "…", 937, 937, 984, 984, 999, 999, 999, 999, 999, 999]}}, "density_of_states": {"bin_width_cm-1": 100, "percent_of_modes": [4, 19, 14, 12, 8, 11, 4, 11, 1, 15, 3]}, "mean_frequency_cm-1": 480, "mean_frequency_by_element_cm-1": {"Be": 672, "Mn": 190, "Si": 596, "O": 519, "S": 241}, "debye_temperature_of_the_mean_frequency_K": 920, "widest_gap_cm-1": 84, "branch_groups": [{"branches": 96, "range_cm-1": [0, 628], "kinetic_energy_percent": {"O": 53, "Mn": 25, "Si": 11}}, {"branches": 18, "range_cm-1": [679, 813], "kinetic_energy_percent": {"Be": 67, "O": 28}}, {"branches": 24, "range_cm-1": [897, 1023], "kinetic_energy_percent": {"O": 66, "Si": 29}}], "zero_point_energy_meV_per_atom": 89.2, "vibrational_free_energy_meV_per_atom": {"50 K": 89, "100 K": 88, "200 K": 81, "298 K": 68, "600 K": -3, "1000 K": -149}, "vibrational_entropy_J_per_K_mol_atoms": {"50 K": 0.8, "100 K": 3.5, "200 K": 9.8, "298 K": 15.5, "600 K": 28.9, "1000 K": 40.6}, "isochoric_heat_capacity_J_per_K_mol_atoms": {"50 K": 2.1, "100 K": 6.1, "200 K": 12.2, "298 K": 16.2, "600 K": 21.8, "1000 K": 23.7}, "isochoric_specific_heat_at_298_K_J_per_g_K": 0.673, "mean_on_site_force_constant_N_per_m": {"Be": 257, "Mn": 152, "Si": 755, "O": 328, "S": 121}, "rms_displacement_along_one_axis_at_298_K_Å": {"Be": 0.078, "Mn": 0.086, "Si": 0.067, "O": 0.085, "S": 0.09}, "rms_displacement_along_one_axis_at_0_K_Å": {"Be": 0.058, "Mn": 0.045, "Si": 0.041, "O": 0.055, "S": 0.051}}, "ground_state": {"method": "r²SCAN+U", "program": "dft", "energy_above_hull_meV_per_atom": 0, "magnetic_order": "antiferromagnetic"}, "notes_on_the_results": {"notes": ["The optical frequencies at Γ are without the shift of the longitudinal modes, which takes none above the highest.", "The zone's boundary is listed only where a wave doubles the cell. The softest mode there has 50% of its kinetic energy on Mn, 27% on O and 12% on Si, and moves the atoms mostly across the wavevector.", "The forces are those of its calculated antiferromagnetic order at 0 K."]}, "run_times": {"this_property": ["r²SCAN+U single point, 164 runs (spin-polarised): from 24 s (46 atoms, 16 k-points) to 85 s (92 atoms, 8 k-points) on 16 vCPUs, summing to 2.3 h.", "PBEsol+U single point, 2 runs (46 atoms, spin-polarised): 26 s (3×3×3 k-mesh) and 55 s (5×5×5 k-mesh) on 16 vCPUs (AMD EPYC).", "PBEsol+U relaxation (46 atoms, 3×3×3 k-mesh, spin-polarised, 6 steps): 33 s on 16 vCPUs (AMD EPYC).", "PBEsol+U single point with band energies, 2 runs (46 atoms, 5×5×5 k-mesh, spin-polarised): 80 s (bands at 31 k-points) and 1.9 min (bands at 71 k-points) on 16 vCPUs (AMD EPYC).", "PBEsol+U DFPT permittivity and Born charges with their ground state (46 atoms, 3×3×3 k-mesh, further k-points of its own for the field's response, spin-polarised): 2.0 min on 16 vCPUs (AMD EPYC).", "phonopy, phonon spectrum and thermal properties from given force constants (46 atoms): 8 s on 4 vCPUs (AMD EPYC).", "phonopy, phonon density of states from given force constants (46 atoms): 4 s on 4 vCPUs (AMD EPYC).", "phonopy, phonon dispersion from given force constants (46 atoms): 3 s on 4 vCPUs (AMD EPYC).", "Together these used 38 vCPU-hours."]}}